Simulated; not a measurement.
{"formula": "CaPd2AsP", "space_group": "I4mm", "property": "orbital make-up of the electronic states", "method": {"name": "r²SCAN, with Löwdin's projections of the states", "program": "our DFT code", "known_error": "In our tests on 61 crystals, our DFT code and VASP agreed within 0.05 eV on a centre and 1 point on a share nine times in ten, but another choice of orbitals often changes a share by 10 to 60% of itself, and typically moves a centre by 0.1 eV, or by 0.3 for an early metal's d and 0.7 for a metal's p."}, "notes": ["Our DFT code projects the states on free atoms' orbitals, made orthogonal by Löwdin's method, and our own script averages over energy, so counts and shares are approximate.", "A shell's centre is the mean energy of the middle 80% of its filled states, over all its element's atoms, and its marks are the means around their 10% and 90% points. Its count includes its share of the bonds, so a formally empty shell has one too.", "Energies are from the Fermi level, and states are counted down to −12 eV, or −17 for As 4s, As 4p and P 3p. A shell may have gaps between its marks, so its centre is a mean and needn't be a level. Weight in a distant band can pull a mark far out, and the centre too.", "Densities of states are of both spins, and are converged to about 5%, except beside narrow peaks and in dips. Those at the Fermi level are averaged over about 0.1 eV, so beside a steep edge they take in its tail.", "The rest of the states lies in shells that aren't named, such as most elements' outer s, or in no orbital, as between the atoms. Most metals' empty p shells aren't projected on, so their neighbours' counts and shares take in part of that weight.", "The empty d shell of Ca is projected on for the shares, and not for the counts.", "The d shell of Ca is wide enough to take in part of the neighbours' states, so its weight at the Fermi level can be too high."], "structure": {"cell": {"a": 4.212, "c": 10.023}, "sites": [["Ca", "2a", 0, 0, 0], ["Pd", "4b", 0, 0.5, 0.2412], ["As", "2a", 0, 0, 0.3891], ["P", "2a", 0, 0, 0.6209]], "relaxed_in": "r²SCAN", "starting_structure": "a calculated one from the Open Quantum Materials Database"}, "values": {"filled_shells": {"Pd 4d": {"electrons_per_atom": 9.3, "centre_eV": -3.51, "lower_mark_eV": -5.5, "upper_mark_eV": -1.4}, "As 4s": {"electrons_per_atom": 1.7, "centre_eV": -11.76, "lower_mark_eV": -13.5, "upper_mark_eV": -4.9}, "As 4p": {"electrons_per_atom": 3.9, "centre_eV": -4.12, "lower_mark_eV": -7.0, "upper_mark_eV": -0.8}, "P 3p": {"electrons_per_atom": 3.8, "centre_eV": -4.57, "lower_mark_eV": -7.1, "upper_mark_eV": -0.8}}, "states_at_the_fermi_level_per_eV_per_atom": 0.37, "mean_states_per_eV_per_atom_in_ranges_from_the_fermi_level": {"−1.5 to 0 eV": 0.55, "−0.3 to 0 eV": 0.39, "0 to 0.3 eV": 0.36, "0 to 1.5 eV": 0.25}, "shares_at_the_fermi_level_percent": {"Pd 4d": 36, "P 3p": 20, "As 4p": 20, "Ca 3d": 12, "As 4s": 2, "the rest": 10}, "states_at_the_fermi_level_per_eV_per_atom_of_its_element": {"Ca 3d": 0.22, "Pd 4d": 0.33, "As 4s": 0.044, "As 4p": 0.37, "P 3p": 0.38}}, "ground_state": {"method": "r²SCAN", "program": "our DFT code", "energy_above_hull_meV_per_atom": 18, "magnetic_order": "none"}, "notes_on_the_results": {"notes": ["Within 1.5 eV of the Fermi level the density of states, per eV and atom and averaged over about 0.1 eV, is highest (0.75) at −0.60 eV. Within 1.5 eV of the Fermi level it is lowest (0.18) at +1.10 eV."]}, "run_times": {"this_property": ["Our DFT code, r²SCAN single point with density of states, 2 runs (5 atoms, 9×9×9 k-mesh, 17×17×17 k-mesh for the density of states): 45 to 48 s each on 4 vCPUs (AMD EPYC).", "Of these, the runs added for the analysis of the shells (methods run: r²SCAN) used 3.0 vCPU-minutes.", "Of these, the runs added for the analysis of the Fermi level (methods run: r²SCAN) used 3.2 vCPU-minutes.", "A calculation may also rest on runs that weren't added for it."]}}